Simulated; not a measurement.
{"formula": "Cs3KTe2", "space_group": "P-4m2", "property": "band gap", "method": {"name": "HSE06, without phonons or spin–orbit coupling, but for the values that name the coupling", "program": "dft", "known_error": "In our tests on 150 semiconductors to which it gave 1 to 4 eV, HSE06 missed the measured gap by 0.3 eV on average, and was up to about 1 eV too narrow in ionic ones."}, "notes": ["The change that spin–orbit coupling makes to the gap is from HSE06 made self-consistent with it.", "In our tests on 16 gaps under 4 eV, HSE06 with the coupling was 0.2 eV narrower than measured on average, and it can be 1 eV narrower in an ionic crystal."], "values": {"band_gap_eV": 2.54, "gap_type": "indirect", "valence_top_at": "M", "conduction_bottom_at": "Γ", "least_direct_gap_eV": 2.65, "least_direct_gap_at": "Γ", "band_gap_with_spin_orbit_eV": 2.41, "least_direct_gap_with_spin_orbit_eV": 2.47}, "structure": {"cell": {"a": 6.16, "c": 8.698}, "sites": [["Cs", "1a", 0, 0, 0], ["Cs", "1b", 0.5, 0.5, 0], ["Cs", "1c", 0.5, 0.5, 0.5], ["K", "1d", 0, 0, 0.5], ["Te", "2g", 0, 0.5, 0.2611]], "relaxed_in": "r²SCAN+rVV10", "starting_structure": "a calculated one from the Open Quantum Materials Database"}, "ground_state": {"method": "r²SCAN+rVV10", "program": "dft", "energy_above_hull_meV_per_atom": 56, "band_gap_eV": 2.01, "band_gap_with_spin_orbit_eV": 1.91, "magnetic_order": "none"}, "run_times": {"this_property": ["HSE06 single point with band energies, 2 runs (6 atoms, bands at 1 k-point): 8 s (18 k-points) and 12 s (32 k-points) on 16 vCPUs (Intel Xeon).", "HSE06+SOC single point with band energies (6 atoms, 18 k-points, bands at 1 k-point): 43 s on 16 vCPUs (Intel Xeon).", "Together these used 17 vCPU-minutes."]}}